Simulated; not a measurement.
{"formula": "YPd2Sn2", "space_group": "P4/nmm", "property": "relaxed structure and formation energy", "method": {"name": "r²SCAN", "program": "dft", "known_error": "On alloys and other crystals with few anions or none in our tests, it missed measured formation enthalpies by 0.05 eV per atom and volumes by 1.5% on average. Its competing phases and elements may have used any of our builds. Put on one zero, their energies agreed within 0.13 meV per atom in nine of ten, but about one magnetic run in fifty ended in another state."}, "notes": ["A learned potential took the relaxation's first steps, and DFT finished it. No distortion of lower symmetry was looked for, except any that an order of spins or orbitals brings, so the crystal may be unstable against one.", "The values with spin–orbit coupling rest on a further run, with no atom moved. All the others leave it out.", "The hull is built from a list of measured and predicted phases of these elements, in the same method. Most of those were relaxed by a learned potential and then loosely by DFT, which in a few left the potential's cell as it was.", "In our tests the cohesive energies of 22 transition metals missed by 0.4 eV per atom on average, and a compound carries its elements' errors in proportion.", "The states at the Fermi level are averaged over about 0.1 eV.", "A label such as Pd1 counts that element's sites, in the structure's order.", "The formation energy is relative to hcp Y (ferromagnetic in r²SCAN, unlike the real metal; the moments lower that metal by about 40 meV per Y atom), fcc Pd (ferromagnetic in r²SCAN, unlike the real metal; the moments lower that metal by about 10 meV per Pd atom) and grey Sn.", "r²SCAN puts grey tin, the reference for Sn, about 0.1 eV per atom too far below white tin, the metal (against the real difference in Mehl et al., arXiv:2010.07168). So a metal's formation energy can be about 0.1 eV too high for each Sn atom, as our fit to measured intermetallics also finds, with a wide scatter. That changes its energy above the hull only where elemental Sn is a competing phase."], "caution": "Some of these results are doubtful; see the notes after them.", "values": {"formation_energy_eV_per_atom": -0.735, "energy_above_hull_meV_per_atom": 60, "cohesive_energy_eV_per_atom": 4.5, "band_gap_eV": 0.0, "states_at_fermi_level_per_eV_per_atom": 0.49, "unenhanced_sommerfeld_coefficient_mJ_per_K2_per_mol_of_atoms": 1.16, "density_g_per_cm3": 8.3, "volume_Å3_per_atom": 21.58, "magnetic_order": "none", "formation_energy_with_spin_orbit_eV_per_atom": -0.731, "band_gap_with_spin_orbit_eV": 0.0, "states_at_fermi_level_with_spin_orbit_per_eV_per_atom": 0.49, "dimensions_of_bonding": 3, "is_polar": false, "nearest_neighbours_Å": {"Pd–Sn": 2.56, "Y–Sn": 3.34}, "neighbours": {"Y": "8 Sn (4 at 3.34 and 4 at 3.64 Å) and 8 Pd (4 at 3.42 and 4 at 3.44 Å) [1 more Sn at 4.08 Å]", "Pd1": "4 Sn at 2.64 Å, 4 Pd at 3.13 Å and 4 Y at 3.44 Å", "Pd2": "5 Sn (1 at 2.56 and 4 at 2.68 Å) and 4 Y at 3.42 Å", "Sn1": "4 Pd at 2.68 Å, 4 Sn at 3.13 Å and 4 Y at 3.64 Å [distorted cuboctahedron]", "Sn2": "5 Pd (1 at 2.56 and 4 at 2.64 Å) and 4 Y at 3.34 Å"}, "lowest_mixture_of_other_formulas": [{"formula": "YPdSn", "space_group": "Pnma", "share_of_atoms": 0.6, "formation_energy_eV_per_atom": -0.989, "structure_is_from": "the Materials Project"}, {"formula": "PdSn", "space_group": "Pnma", "share_of_atoms": 0.4, "formation_energy_eV_per_atom": -0.503, "structure_is_from": "the Materials Project"}], "energy_above_that_mixture_meV_per_atom": 60}, "structure": {"origin_choice": 2, "cell": {"a": 4.42, "c": 11.043}, "sites": [["Y", "2c", 0.25, 0.25, 0.2385], ["Pd", "2a", 0.75, 0.25, 0], ["Pd", "2c", 0.25, 0.25, 0.6369], ["Sn", "2b", 0.75, 0.25, 0.5], ["Sn", "2c", 0.25, 0.25, 0.8689]], "relaxed_in": "r²SCAN", "before_relaxation": {"source": "a calculated one from the Alexandria database", "space_group": "P4/nmm", "origin_choice": 2, "cell": {"a": 4.493, "c": 10.946}, "sites": [["Y", "2c", 0.25, 0.25, 0.2353], ["Pd", "2a", 0.75, 0.25, 0], ["Pd", "2c", 0.25, 0.25, 0.6361], ["Sn", "2b", 0.75, 0.25, 0.5], ["Sn", "2c", 0.25, 0.25, 0.871]]}}, "notes_on_the_results": {"notes": ["Learned potentials relaxed some other structures of this formula and put them higher, and DFT didn't calculate them, so one may still be lower. The nearest is in space group I4/mmm, and is estimated to lie about 45 meV per atom higher.", "The relaxed crystal is itself among the listed phases, one built by analogy with a form of CePd₂Sn₂.", "No lower state came from starting with parallel or opposed spins."]}, "run_times": {"relaxation_and_ground_state": ["The learned potential PET-MAD, first guess at the structure, which DFT may not use (10 atoms): 19 s on 4 vCPUs (AMD EPYC).", "r²SCAN single point, 9 runs: from 11 s (10 atoms, 75 k-points, spin-polarised) to 33 s (20 atoms, 72 k-points, spin-polarised, light settings) on 4 vCPUs (Intel Xeon), summing to 3.3 min.", "r²SCAN single point, 2 runs (20 atoms, 72 k-points, spin-polarised, light settings): 14 to 15 s each on 16 vCPUs (AMD EPYC).", "r²SCAN relaxation, 2 runs (10 atoms): 8 s (384 k-points, 4 steps) and 9 s (196 k-points, 5 steps) on 16 vCPUs (AMD EPYC).", "r²SCAN single point with band energies (10 atoms, 196 k-points, bands at 121 k-points): 9 s on 16 vCPUs (AMD EPYC).", "r²SCAN single point with density of states (10 atoms, 147 k-points, 1,176-point k-mesh for the density of states): 8 s on 16 vCPUs (AMD EPYC).", "r²SCAN+SOC single point with density of states (10 atoms, 147 k-points, 1,176-point k-mesh for the density of states): 20 s on 16 vCPUs (AMD EPYC).", "Together these used 37 vCPU-minutes."]}}